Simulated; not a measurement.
{"formula": "Ag3InAl2Se6", "space_group": "I-4", "property": "electric field gradients and quadrupole couplings", "method": {"name": "r²SCAN+rVV10", "program": "dft", "known_error": "In our tests on 74 crystals, 83 quadrupole couplings of various elements lay typically 10% from the measured ones, and within 25% four times in five, though small ones can be far off."}, "notes": ["The gradients are for atoms at rest. Vzz is the tensor's principal value of largest size. A coupling is the size of eQVzz/h, for the isotope's tabulated quadrupole moment Q (Stone, IAEA, INDC(NDS)-0833, 2021). A site's number counts its element's sites in the structure's order.", "Spin–orbit coupling is left out, which can move the gradients at and beside In. In our tests it moved some heavy elements' by next to nothing, and Bi's in Bi₂Se₃ by over half.", "The remaining notes are on the crystal's structure and ground state.", "r²SCAN+rVV10 puts Cu's and Ag's filled d levels too high, so such a compound's gap is typically 0.6 to 1.1 eV too narrow, and can close."], "caution": "Some of these results are doubtful; see the notes after them.", "structure": {"cell": {"a": 6.024, "c": 33.53}, "sites": [["Ag", "2a", 0, 0, 0], ["Ag", "2c", 0, 0.5, 0.25], ["Ag", "4e", 0, 0, 0.3365], ["Ag", "4f", 0, 0.5, 0.5792], ["In", "4e", 0, 0, 0.166], ["Al", "2b", 0, 0, 0.5], ["Al", "2d", 0, 0.5, 0.75], ["Al", "4f", 0, 0.5, 0.0804], ["Se", "8g", 0.2134, 0.2517, 0.4601], ["Se", "8g", 0.2269, 0.2609, 0.12], ["Se", "8g", 0.2319, 0.2677, 0.7902]], "relaxed_in": "r²SCAN+rVV10", "starting_structure": "a guess, made by putting other elements into another crystal's structure, and relaxing or resizing it with learned potentials"}, "values": {"sites": {"Ag1": {"Vzz_1e21_V_per_m2": 5.21, "asymmetry": 0.0}, "Ag2": {"Vzz_1e21_V_per_m2": 5.05, "asymmetry": 0.0}, "Ag3": {"Vzz_1e21_V_per_m2": -1.48, "asymmetry": 0.73}, "Ag4": {"Vzz_1e21_V_per_m2": 5.02, "asymmetry": 0.25}, "In": {"Vzz_1e21_V_per_m2": -1.34, "asymmetry": 0.76, "isotope": "115In", "quadrupole_coupling_size_MHz": 25.1, "highest_NQR_line_MHz": 3.98}, "Al1": {"Vzz_1e21_V_per_m2": 0.113, "asymmetry": 0.0, "Vzz_axis": "along c", "isotope": "27Al", "quadrupole_coupling_size_MHz": 0.401, "highest_NQR_line_MHz": 0.12}, "Al2": {"Vzz_1e21_V_per_m2": 0.064, "asymmetry": 0.0, "Vzz_axis": "along c", "isotope": "27Al", "quadrupole_coupling_size_MHz": 0.227, "highest_NQR_line_MHz": 0.068}, "Al3": {"Vzz_1e21_V_per_m2": -0.34, "asymmetry": 0.61, "Vzz_axis": "at right angles to c", "isotope": "27Al", "quadrupole_coupling_size_MHz": 1.2, "highest_NQR_line_MHz": 0.34}, "Se1": {"Vzz_1e21_V_per_m2": -11.2, "asymmetry": 0.79}, "Se2": {"Vzz_1e21_V_per_m2": -12.9, "asymmetry": 0.96}, "Se3": {"Vzz_1e21_V_per_m2": -13.3, "asymmetry": 0.98}}}, "ground_state": {"method": "r²SCAN+rVV10", "program": "dft", "energy_above_hull_meV_per_atom": 1, "magnetic_order": "none"}, "notes_on_the_results": {"notes": ["By Löwdin's projections, Al1's p orbital along the axis of Vzz holds 0.55 electrons, and the two across it 0.55 each on average; Al2's p orbital along the axis of Vzz holds 0.55 electrons, and the two across it 0.55 each on average; Al3's p orbital along the axis of Vzz holds 0.56 electrons, and the two across it 0.55 each on average. These counts move charge from anions to cations, so they compare only between sites with like neighbours, and to about 0.03 electron. In our tests an imbalance of under 0.2 electron followed the gradient poorly.", "Where the asymmetry is near 1, Vzz's sign and axis say little."]}, "run_times": {"this_property": ["r²SCAN+rVV10 single point with electric field gradients (24 atoms, 72 k-points): 23 s on 16 vCPUs (AMD EPYC).", "r²SCAN+rVV10 single point (24 atoms, 72 k-points): 35 s on 16 vCPUs (AMD EPYC).", "Together these used 15 vCPU-minutes."]}}